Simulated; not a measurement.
{"formula": "Y2Te3", "space_group": "R-3m", "property": "refractive index and optical absorption", "method": {"name": "r²SCAN+rVV10 by independent particles, moved to HSE06's gap, without excitons, local fields, phonons or spin–orbit coupling", "program": "dft", "known_error": "In our tests on 54 crystals with direct gaps over 1.2 eV, it missed the refractive index measured below the gap by 3% on average, while Abbe numbers were about a quarter too high, and absorption near the edge was often only half the measured."}, "notes": ["Local fields would lower the index and the absorption most for light polarised perpendicular to its layers. In our tests on four layered semiconductors, that index less the one within the layers was 0.2 to 0.6 too high, so a large birefringence may be half the real one, and a small one many times too small or of the wrong sign.", "The onsets share the error of HSE06's gap. In our tests on 150 semiconductors to which it gave 1 to 4 eV, HSE06 missed the measured gap by 0.3 eV on average, and was up to about 1 eV too narrow in ionic ones.", "Coordinates of k are in the reciprocal axes of the conventional cell.", "The remaining notes are on the crystal's structure and ground state.", "The gap in r²SCAN+rVV10 is typically 20 to 30% too narrow, by our tests.", "With spin–orbit coupling a gap in r²SCAN+rVV10 is usually too narrow, so it needn't be nearer the real one than the gap without."], "caution": "Some of these results are doubtful; see the notes after them.", "structure": {"cell": {"a": 4.365, "c": 31.413}, "sites": [["Y", "6c", 0, 0, 0.3969], ["Te", "3a", 0, 0, 0], ["Te", "6c", 0, 0, 0.2196]], "relaxed_in": "r²SCAN+rVV10", "starting_structure": "a calculated one from the Alexandria database"}, "values": {"refractive_index_at_long_wavelengths": 2.85, "electronic_permittivity": 8.12, "refractive_index_at_589_nm": 3.41, "refractive_index_at_589_nm_by_polarisation": {"across c": 3.47, "along c": 3.29}, "birefringence_at_long_wavelengths": 0.151, "birefringence_at_589_nm": 0.183, "abbe_number": null, "onset_of_direct_absorption_at_1_per_μm_eV": 2.28, "onset_above_band_gap_eV": 0.77, "onset_of_direct_absorption_at_10_per_μm_eV": 2.43, "direct_absorption_at_589_nm_per_μm": 0, "efficiency_of_an_ideal_solar_cell_0.5_μm_thick_by_direct_absorption_percent": 10.0}, "ground_state": {"method": "r²SCAN+rVV10", "program": "dft", "energy_above_hull_meV_per_atom": 74, "magnetic_order": "none"}, "notes_on_the_results": {"notes": ["Every transition is moved up by 0.36 eV, which makes the least direct gap 2.28 eV, as in HSE06. The band gap in HSE06 is 1.51 eV, and without phonons nothing is absorbed between the two.", "The transition across r²SCAN+rVV10's least direct gap, at the zone-boundary point k = (0.5, 0, 0.5), is allowed: its Kane energy 2|p|²/m is 1.75 eV, as a mean over polarisations (0.77 across c and 3.7 along c).", "The polarisations' onsets lie close together: their spread, from where one reaches 1 per μm to where all do, is 0.02 eV.", "Up to 9 eV, the mean ε₂, smoothed by 0.1 eV, has peaks of 9.4 at 2.9 eV, 11 at 4.0 eV, 9.2 at 5.4 eV and 7.7 at 6.9 eV.", "The mean index rises by 0.6670 from 656 to 486 nm, for an Abbe number of 3.6, which doesn't count, since the crystal absorbs at or near those wavelengths.", "Sunlight (AM1.5G) offers 28.6 mA/cm² above the band gap of 1.51 eV, of which a film 500 nm thick on a mirror, with no reflection at its front, absorbs 9.2 by direct transitions. With only the radiative loss of a perfect absorber with that gap, a film's efficiency would be 10.0%. With so indirect a gap a real film also absorbs with a phonon's help, as silicon does, and could be far more efficient.", "Spin–orbit coupling, which is left out, narrows the least direct gap by 0.18 eV, and may move the onsets by as much. The absorption at 589 nm could then be much stronger.", "The remaining notes are on the crystal's structure and ground state.", "The crystal lies 74 meV per atom above another structure of this formula, one from the Materials Project in space group Fddd."]}, "run_times": {"this_property": ["HSE06 single point with band energies (5 atoms, 100 k-points, bands at 4 k-points): 36 s on 16 vCPUs (Intel Xeon).", "r²SCAN+rVV10 single point with independent-particle optics (5 atoms, 100 k-points, 76 bands, k·p interpolation between the k-points): 44 s on 4 vCPUs (Intel Xeon).", "r²SCAN+rVV10 single point with independent-particle optics (5 atoms, 100 k-points, 1 k-point for the optics, 21 empty bands): 18 s on 4 vCPUs (Intel Xeon).", "Together these used 14 vCPU-minutes."]}}